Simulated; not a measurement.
{"formula": "Ag6TeF12", "space_group": "R-3", "property": "orbital make-up of the electronic states", "method": {"name": "r²SCAN, with Löwdin's projections of the states", "program": "our DFT code", "known_error": "In our tests on 61 crystals, our DFT code and VASP agreed within 0.05 eV on a centre and 1 point on a share nine times in ten, but another choice of orbitals often changes a share by 10 to 60% of itself, and typically moves a centre by 0.1 eV, or by 0.3 for an early metal's d and 0.7 for a metal's p."}, "notes": ["Our DFT code projects the states on free atoms' orbitals, made orthogonal by Löwdin's method, and our own script averages over energy, so counts and shares are approximate.", "A shell's centre is the mean energy of the middle 80% of its filled states, over all its element's atoms, and its marks are the means around their 10% and 90% points. Its count includes its share of the bonds, so a formally empty shell has one too.", "What a shell has below the lowest energy that is counted, as in the 2s bands of N, O and F, is left out, so its count can be short.", "Energies are from the Fermi level, and states are counted down to −12 eV, or −17 for Te 5s. A shell may have gaps between its marks, so its centre is a mean and needn't be a level. Weight in a distant band can pull a mark far out, and the centre too.", "Densities of states are of both spins, and are converged to about 5%, except beside narrow peaks and in dips. Those at the Fermi level are averaged over about 0.1 eV, so beside a steep edge they take in its tail.", "The rest of the states lies in shells that aren't named, such as most elements' outer s, or in no orbital, as between the atoms. Most metals' empty p shells aren't projected on, so their neighbours' counts and shares take in part of that weight.", "These states are calculated without spin–orbit coupling, which would split Te 5p.", "The remaining notes are on the crystal's structure and ground state.", "Without a U, r²SCAN can turn an insulating oxide or halide with moments into a metal.", "r²SCAN can give a metal moments that are too large, or that the real one lacks, and can choose the wrong order."], "structure": {"cell": {"a": 10.251, "c": 9.715}, "sites": [["Ag", "18f", 0.036, 0.246, 0.643], ["Te", "3a", 0, 0, 0], ["F", "18f", 0.0154, 0.231, 0.399], ["F", "18f", 0.0511, 0.185, 0.8796]], "relaxed_in": "r²SCAN", "starting_structure": "a calculated one from the Alexandria database"}, "values": {"filled_shells": {"Ag 4d": {"electrons_per_atom": 9.7, "centre_eV": -1.68, "lower_mark_eV": -3.9, "upper_mark_eV": -0.7}, "Te 5s": {"electrons_per_atom": 1.7, "centre_eV": -8.87, "lower_mark_eV": -12.0, "upper_mark_eV": -0.6}, "Te 5p": {"electrons_per_atom": 1.3, "centre_eV": -7.13, "lower_mark_eV": -7.3, "upper_mark_eV": -5.0}, "F 2p": {"electrons_per_atom": 5.6, "centre_eV": -4.44, "lower_mark_eV": -6.0, "upper_mark_eV": -2.0}}, "states_at_the_fermi_level_per_eV_per_atom": 0.38, "mean_states_per_eV_per_atom_in_ranges_from_the_fermi_level": {"−1.5 to 0 eV": 0.98, "−0.3 to 0 eV": 0.52, "0 to 0.3 eV": 0.35, "0 to 1.5 eV": 0.071}, "shares_at_the_fermi_level_percent": {"Ag 4d": 66, "F 2p": 29, "Te 5s": 1, "the rest": 3}, "states_at_the_fermi_level_per_eV_per_atom_of_its_element": {"Ag 4d": 0.8, "Te 5s": 0.092, "Te 5p": 0.026, "F 2p": 0.18}}, "ground_state": {"method": "r²SCAN", "program": "our DFT code", "energy_above_hull_meV_per_atom": 73, "magnetic_order": "ferromagnetic"}, "notes_on_the_results": {"notes": ["Within 1.5 eV of the Fermi level the density of states, per eV and atom and averaged over about 0.1 eV, is highest (2.72) at the lower end of that range. Within 1.5 eV of the Fermi level it is lowest (0.000) at +1.40 eV.", "The remaining notes are on the crystal's structure and ground state.", "The ground state's Fermi level lies about 0.3 eV below a gap of about 2.2 eV, with 2 holes between them for every 19 atoms."]}, "run_times": {"this_property": ["Our DFT code, r²SCAN single point with density of states (19 atoms, 6×6×6 k-mesh, 10×10×10 k-mesh for the density of states, spin-polarised): 92 s on 16 vCPUs (AMD EPYC)."]}}